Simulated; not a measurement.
{"formula": "Mn3Sb2", "space_group": "R-3m", "property": "a calculation that gave no result", "of": {"calculation": "magnetocrystalline anisotropy", "settings": {"functional": "r2SCAN", "self-consistent": false}}, "method": {"name": "magnetocrystalline anisotropy, for the crystal as relaxed in r²SCAN", "program": "dft"}, "notes": ["The remaining notes are on the crystal's structure and ground state.", "r²SCAN can give a metal moments that are too large, or that the real one lacks, and can choose the wrong order.", "r²SCAN's large moments on Mn made several metals' volumes over 5% too large in our tests."], "caution": "The crystal's structure or ground state is in some doubt; see the notes after the results.", "structure": {"cell": {"a": 5.726, "c": 20.646}, "sites": [["Mn", "18h", 0.1638, 0.8362, 0.4424], ["Sb", "6c", 0, 0, 0.1119], ["Sb", "6c", 0, 0, 0.3316]], "relaxed_in": "r²SCAN", "starting_structure": "a calculated one from the Alexandria database"}, "ground_state": {"method": "r²SCAN", "program": "dft", "energy_above_hull_meV_per_atom": 89, "magnetic_order": "antiferromagnetic"}, "notes_on_the_results": {"notes": ["The anisotropy is not settled, since the spins' response to spin–orbit coupling comes out unstable. An unstable response may be the method's fault, or the calculated collinear order may be no minimum.", "The remaining notes are on the crystal's structure and ground state.", "Another structure of this formula, one built by analogy with a form of Mn₃As₂, in space group C2/m, lies 41 meV per atom below the crystal.", "A non-collinear magnetic order, of which none was calculated, is likely to be lower.", "In its magnetic order, a distortion strains the crystal by up to 2.9% and shifts atoms by up to 0.04 Å, which is averaged out in the structure that is given."]}, "run_times": {"this_calculation": ["r²SCAN single point with force-theorem magnetic anisotropy, stopped by an error, 2 runs (20 atoms, 120 k-points, spin-polarised): 2.8 to 3.2 min each on 16 vCPUs (AMD EPYC).", "r²SCAN single point with force-theorem magnetic anisotropy, stopped by an error (20 atoms, 120 k-points, spin-polarised): 4.2 min on 32 vCPUs (AMD EPYC).", "Together these used 3.8 vCPU-hours."]}}